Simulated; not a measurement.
{"formula": "MgAu4In", "space_group": "Cmmm", "property": "plasma frequency and Fermi velocity", "method": {"name": "r²SCAN", "program": "The DFT code and BoltzTraP2 26.3.1", "known_error": "In our tests on 28 metals, its plasma frequencies missed the measured ones by 13% in the median and were mostly too high, most of all in the magnets Fe and FeSn, at 1.7 and 2.6 times the measured."}, "notes": ["BoltzTraP2 interpolated the bands from 1411 irreducible k-points. The sums over the Fermi surface are at 300 K, without spin–orbit coupling. The plasma frequency is Drude's, unscreened. All electrons are taken to have one mean free path λ, which isn't calculated. Correlations that make electrons heavier are left out."], "structure": {"cell": {"a": 5.007, "b": 8.778, "c": 4.993}, "sites": [["Mg", "2a", 0, 0, 0], ["Au", "4i", 0, 0.3351, 0], ["Au", "4j", 0, 0.1625, 0.5], ["In", "2c", 0.5, 0, 0.5]], "relaxed_in": "r²SCAN", "starting_structure": "a calculated one from the Alexandria database"}, "values": {"plasma_frequency_eV": 7.75, "rms_fermi_velocity_1e5_m_per_s": 12.0, "resistivity_times_mean_free_path_1e-16_ohm_m2": 10.1, "lowest_plasma_frequency_eV": 7.59, "highest_plasma_frequency_eV": 7.99, "resistivity_times_mean_free_path_along_best_axis_1e-16_ohm_m2": 9.58, "resistivity_times_mean_free_path_along_worst_axis_1e-16_ohm_m2": 10.4}, "ground_state": {"method": "r²SCAN", "program": "dft", "energy_above_hull_meV_per_atom": 36, "magnetic_order": "none"}, "notes_on_the_results": {"notes": ["The plasma frequency is 7.99 eV along c, 7.66 along b and 7.59 along a, with a root mean square of 7.75. On their own k-mesh, these sums have 0.29 states per eV and atom at the Fermi level.", "The resistivity times λ is 9.58 × 10⁻¹⁶ Ω m² along c, 10.4 along a and 10.4 along b, with a harmonic mean of 10.1.", "The remaining notes are on the crystal's structure and ground state.", "The crystal's relaxation began in space group C2/m with 6 atoms in the primitive cell, and ended within 0.03 Å of the higher symmetry of space group Cmmm."]}, "run_times": {"this_property": ["r²SCAN single point with band energies (6 atoms, 448 k-points, bands at 192 k-points): 21 s on 4 vCPUs (AMD EPYC).", "r²SCAN single point with band energies, 4 runs (6 atoms, 448 k-points): from 10 s (bands at 528 k-points) to 20 s (bands at 1,411 k-points) on 16 vCPUs (AMD EPYC), summing to 51 s.", "BoltzTraP2, band interpolation and Boltzmann transport, 3 runs (6 atoms, 4 bands): from 8 s (192 irreducible k-points) to 15 s (1,411 irreducible k-points) on 4 vCPUs (AMD EPYC), summing to 32 s.", "Together these used 17 vCPU-minutes."]}}